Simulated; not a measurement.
{"formula": "CuSnIrS4", "space_group": "Imma", "property": "dielectric response", "method": {"name": "r²SCAN perturbation theory, at 0 K", "program": "dft", "known_error": "In our tests against measurements, in r²SCAN, electronic permittivities over 5, in transition metals' compounds, were typically 16% too high (12 crystals), and static ones under 20 in those compounds were 13% off (10, mostly measured at room temperature)."}, "notes": ["In our tests on crystals that have gaps under 1.5 eV and no Pb or Bi, the electronic permittivity was up to 40% off.", "Our six compounds of Cu had electronic permittivities 15 to 38% too high.", "The indices and the reflectance, at normal incidence, hold well below the gap and above the vibrations, and the polarisability is by Clausius and Mossotti's relation. A single permittivity is a mean over directions, and the single index and the reflectance follow from the mean electronic permittivity. The principal indices are listed lowest first, and the birefringence is their spread.", "Tensors have x along a and y in the plane of a and b, and a Born tensor is that of the atom at its site's listed position, with a row for each direction of the field. An element's sites are numbered in the structure's order.", "The listed frequencies are harmonic, at Γ and transverse, with each degenerate set given once. Stability away from Γ wasn't calculated.", "The values leave out spin–orbit coupling.", "The remaining notes are on the crystal's structure and ground state.", "r²SCAN puts Cu's and Ag's filled d levels too high, so such a compound's gap is typically 0.6 to 1.1 eV too narrow, and can close."], "caution": "Some of these results are doubtful; see the notes after them.", "structure": {"cell": {"a": 7.199, "b": 7.225, "c": 10.12}, "sites": [["Cu", "4e", 0, 0.25, 0.6223], ["Sn", "4c", 0.25, 0.25, 0.25], ["Ir", "4a", 0, 0, 0], ["S", "8h", 0, 0.0011, 0.7647], ["S", "8i", 0.2207, 0.25, 0.0003]], "relaxed_in": "r²SCAN", "starting_structure": "a calculated one from the Alexandria database"}, "values": {"static_permittivity": 12.7, "electronic_permittivity": 10.1, "ionic_permittivity": 2.57, "refractive_index": 3.18, "principal_refractive_indices": [3.087, 3.18, 3.261], "birefringence": 0.174, "reflectance_below_the_gap": 0.272, "electronic_polarisability_Å3_per_formula_unit": 23.6, "static_permittivity_tensor": [[13.7, 0, 0], [0, 12.2, 0], [0, 0, 12.1]], "electronic_permittivity_tensor": [[9.53, 0, 0], [0, 10.6, 0], [0, 0, 10.1]], "born_charges_e": [{"site": "Cu", "mean": 0.5, "tensor": [[0.72, 0, 0], [0, 0.23, 0], [0, 0, 0.54]]}, {"site": "Sn", "mean": 3.82, "tensor": [[4.57, 0, 1.45], [0, 3.41, 0], [1.6, 0, 3.49]]}, {"site": "Ir", "mean": -0.42, "tensor": [[-0.63, 0, 0], [0, 0.43, -0.52], [0, -0.56, -1.07]]}, {"site": "S1", "mean": -1.25, "tensor": [[-1.64, 0, 0], [0, -1.11, 0.17], [0, -0.06, -0.99]]}, {"site": "S2", "mean": -0.7, "tensor": [[-0.68, 0, -0.25], [0, -0.92, 0], [-0.09, 0, -0.48]]}], "infrared_active_frequencies_cm-1": [84, 88, 99, 103, 113, 143, 157, 171, 172, 215, 267, 282, 288, 291, 314, 315, 340, 350, 357, 388], "permittivity_that_each_adds": [0.47, 0.03, 0.11, 0.0, 0.06, 0.27, 0.41, 0.12, 0.06, 0.22, 0.43, 0.03, 0.03, 0.07, 0.05, 0.0, 0.14, 0.02, 0.03, 0.01], "other_optical_frequencies_cm-1": [80, 89, 105, 116, 143, 234, 266, 290, 290, 291, 293, 294, 300, 312, 323, 334, 346, 360, 383], "highest_polar_longitudinal_frequency_cm-1": 389}, "ground_state": {"method": "r²SCAN", "program": "dft", "energy_above_hull_meV_per_atom": 0, "magnetic_order": "none"}, "notes_on_the_results": {"notes": ["The k-mesh may be coarse for the vibrations. It wasn't refined further, since a small error in their forces would change the static permittivity by under 4%.", "The least direct gap is only 0.97 eV in r²SCAN, whose gaps are usually too narrow, so the electronic permittivity and the figures that grow with it may be too large. In our tests r²SCAN's ε∞ was 7% above measurement in GaAs, but 29% in Cu₂O, whose band edge has d states.", "Of the 2.57 that the ions add to the mean permittivity, 0.47 comes from the vibration at 84 cm⁻¹ (kinetic energy 62% Sn, 16% Cu, 11% S and 11% Ir), 0.43 from that at 267 cm⁻¹ (81% S and 16% Sn) and 0.41 from that at 157 cm⁻¹ (60% Sn, 18% Ir and 12% Cu). The polar vibrations' mean frequency, weighted by what each adds and taken over inverse squares, is 136 cm⁻¹.", "The lowest optical vibration's kinetic energy is 75% Sn, 12% S and 12% Ir, and the highest one's 92% S.", "The structure's symmetry forbids piezoelectricity."]}, "run_times": {"this_property": ["r²SCAN DFPT Γ-point phonons, permittivity and Born charges with their ground state (14 atoms, 108 k-points, further k-points of its own for the field's response): 59 s on 16 vCPUs (AMD EPYC)."]}}